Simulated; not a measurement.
{"fragment": "H2O", "formula": "H2O", "covered_by": "PhEt*, 2 in the cell, or 1.3 a nm²", "abbreviations": {"PhEt": "ethylbenzene, C8H10"}, "face": "Ru(0001)", "about": "Part of a network of reactions for the thermal atomic layer deposition of Ru on itself. The slab was cut from the crystal at rev-vdW-DF2's lattice (a = 2.711, c = 4.276 Å), and is 6.4 Å thick, with its lowest 50% of atoms held. In rev-vdW-DF2's tests of this slab with Cl, CO and an adatom, a finer k-mesh than the energies' moved an energy of adsorption by up to 0.01 eV (0.5%), a wider cell (where the site was the same) by 0.01 eV (0.6%), and more held layers by 0.07 eV (3.3%), where the percentages are of those energies' mean size.", "method": "Plane-wave PAW DFT in our DFT code. rev-vdW-DF2 made the structures and vibrations, from starts that learned potentials proposed, and r²SCAN+rVV10, optB88-vdW and RPBE are single points on those structures. optB88-vdW is close kin to rev-vdW-DF2, so their agreement shows little. RPBE has no dispersion, so it binds large fragments too weakly, to the slab and to each other. A star marks what is adsorbed. Energies are electronic, with no zero-point energy unless they say so. PET-MAD ran with D3 dispersion. The slab is Ru100, with its lowest 50 atoms held, in a cell of 1.59 nm² by 25 Å, with a dipole correction. Its k-mesh is 2×2 shifted for structures and 3×3 shifted for energies, which are extrapolated from a Gaussian smearing of 0.2 eV. Each energy had a search for lower electronic states. rev-vdW-DF2's also tested for a magnet, and the other methods have spin only where it found one. In a bond or a structure the slab's atoms are marked (s) and the layer's (l), and z is from the slab's highest atom under the layer alone. Atoms count as bonded within 1.22 times the sum of their covalent radii plus 0.1 Å, and hollows of different stacking aren't told apart. Wavenumbers are with the slab held still, so by the reduced mass the stretch of a bond to one of its atoms is too low, by up to about half where that atom is much the lighter. The layer is held still too, so the stretch of a heavy atom's bond to one of its light atoms can be several times too low. The layer's copies are spectators, and whatever the equation names is added to them. Every structure has that same count, which stay whole on the slab but are arranged anew, and its energy is taken against the layer alone, as its own search arranged it, which needn't be the lowest way. What is added can squeeze the spectators into the rest of a small cell, which can cost more than on a wide face at this coverage. Only a metal atom that is added, bare or in a complex, may bond to spectators, and not if one of its ligands is their like. Any other bond to one counts as another species, and so as another step. Whether such a layer would form, or last at a process's temperature, isn't tested here.", "the_layer_alone_in_rev-vdW-DF2": {"copies_by_their_bonds": {"C to 1 Ru (×5)": 2}}, "known_errors": ["Against 9 binding energies of H, O and small molecules on Ru, Rh and Ir, derived from measurements, the mean absolute error was 0.33 eV (29% of the mean size) in rev-vdW-DF2, 0.49 (43%) in r²SCAN+rVV10, 0.33 (29%) in optB88-vdW and 0.29 (25%) in RPBE. In rev-vdW-DF2, all of them were too strong. RPBE's error is mostly that of NH₃ and two alkanes, which it binds too weakly or not at all. In rev-vdW-DF2, 7 differences between them of over 0.2 eV (0.61 on average) were 25% off, and 100% had the right sign. So rev-vdW-DF2 missed our pass mark (0.2 eV and 25%, with differences under 50% off and 85% right in sign). Trends between faces are barely tested. No measured case had a halogen, a precursor or a large ligand, or was on Mo or a compound.", "That check is of clean faces. Among spectators only two values were checked, water's binding among O on Ru and CO's barrier to burning among O on Rh (with 0.44 of a layer, against the measured 0.5), and the mean absolute error was 0.18 eV (20% of the mean size) in rev-vdW-DF2, 0.33 (37%) in r²SCAN+rVV10, 0.18 (21%) in optB88-vdW and 0.27 (30%) in RPBE. These are too few for a pass.", "A lower arrangement may exist. A fragment that is no step's reactant has seldom had such a start.", "Of 161 random states and tops on covered faces, a search twice as long from another seed found one lower by over 0.1 eV for 29 (18%), by 1.12 eV at most, and only a higher one for 25. It found one for 1 of the 2 that had none.", "In 14 random cases with no spin in the narrower cells, VASP's r²SCAN+rVV10 gave the saddles' heights over their two ends within 0.008 eV of this program's on average (1.0% of their mean size), and 0.04 eV at worst."], "search": "The learned potential PET-MAD relaxed 69 starts, and then 32 changes to the lowest. Another learned potential relaxed the lowest again. DFT relaxed 4 of the proposed structures.", "reaction": "H2O(g) → H2O*", "its_energy_eV": {"covered": {"rev-vdW-DF2": -0.54, "r²SCAN+rVV10": -0.66, "optB88-vdW": -0.55, "RPBE": -0.05, "range": "0.61 eV, 136% of their mean size (0.12 eV without RPBE)", "signs": "agree"}, "clean": {"rev-vdW-DF2": -0.61, "r²SCAN+rVV10": -0.74, "optB88-vdW": -0.61, "RPBE": -0.17}}, "rise_from_the_clean_face_eV": {"rev-vdW-DF2": 0.07, "r²SCAN+rVV10": 0.08, "optB88-vdW": 0.06, "RPBE": 0.12, "range": "0.06 eV, of values near zero (0.02 eV without RPBE)", "signs": "agree"}, "in_rev-vdW-DF2": {"bonded": "O to 1 Ru", "bonded_on_the_clean_face": "O to 1 Ru", "bonds_to_the_slab_Å": {"O1–Ru(s)": [2.37]}, "own_bonds_Å": {"O1–H2": 0.99, "O1–H3": 0.99}, "bader_charge_e": -0.02, "bader_charges_e": {"O1": -1.11, "H2": 0.55, "H3": 0.54}, "work_function_eV": {"the_layer_alone": 3.92, "with_it": 3.85}, "wavenumbers_cm-1": "94 141 195 228 472 549 1538 3409 3475", "to_the_nearest_spectators_Å": ["O1–H(l) 2.39", "H3–H(l) 2.71"], "structure_Å": "O1 0.00 0.00 2.30; H2 0.92 0.35 2.31; H3 0.13 -0.98 2.26; Ru(s) -0.22 0.14 -0.05; H(l) -0.77 2.25 2.53; H(l) -2.06 -2.58 2.32"}, "notes": ["Some of the clean face's values are from a cell of another width."], "run_times": ["a search for a fragment's layers with the learned potential PET-MAD (208 atoms): 3,954 s on 16 vCPUs (AMD EPYC).", "anneals by molecular dynamics, and relaxations with a learned potential, and not DFT (136 atoms): 114 s on one shared H100.", "relaxations with a learned potential, and not DFT, 2 runs (136 to 139 atoms): 2 s each on one shared H100.", "rev-vdW-DF2 relaxation of a slab in our DFT code, 8 runs (136 to 139 atoms): 252 to 1,698 s each on 16 vCPUs (AMD EPYC, Intel Xeon).", "rev-vdW-DF2 single point on a slab in our DFT code, with a search for lower electronic states, 3 runs (136 to 139 atoms): 80 to 2,947 s each on 16 vCPUs (AMD EPYC, Intel Xeon).", "a search for a fragment's poses with the learned potential PET-MAD (103 atoms): 114 s on 16 vCPUs (AMD EPYC).", "a search for a fragment's poses among spectators with the learned potential PET-MAD (139 atoms): 493 s on 16 vCPUs (AMD EPYC).", "r²SCAN+rVV10 single point on a slab in our DFT code, with a search for lower electronic states, 2 runs (136 to 139 atoms): 395 to 437 s each on 16 vCPUs (AMD EPYC).", "optB88-vdW single point on a slab in our DFT code, with a search for lower electronic states, 2 runs (136 to 139 atoms): 120 to 147 s each on 16 vCPUs (AMD EPYC).", "RPBE single point on a slab in our DFT code, with a search for lower electronic states, 2 runs (136 to 139 atoms): 102 to 109 s each on 16 vCPUs (AMD EPYC, Intel Xeon).", "rev-vdW-DF2 force constants of an adsorbate by finite differences in our DFT code (139 atoms): 1,282 s on 16 vCPUs (AMD EPYC)."]}